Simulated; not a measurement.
{"formula": "Pd5Ge3", "space_group": "C2/c", "property": "relaxed structure and formation energy", "method": {"name": "r²SCAN", "program": "dft", "known_error": "On alloys and other crystals with few anions or none in our tests, it missed measured formation enthalpies by 0.05 eV per atom and volumes by 1.5% on average. Its competing phases and elements may have used any of our builds. Put on one zero, their energies agreed within 0.13 meV per atom in nine of ten, but about one magnetic run in fifty ended in another state."}, "notes": ["A learned potential took the relaxation's first steps, and DFT finished it. No distortion of lower symmetry was looked for, except any that an order of spins or orbitals brings, so the crystal may be unstable against one.", "The hull is built from a list of measured and predicted phases of these elements, in the same method. Most of those were relaxed by a learned potential and then loosely by DFT, which in a few left the potential's cell as it was.", "In our tests the cohesive energies of 22 transition metals missed by 0.4 eV per atom on average, and a compound carries its elements' errors in proportion.", "The states at the Fermi level are averaged over about 0.1 eV.", "A label such as Pd1 counts that element's sites, in the structure's order.", "The formation energy is relative to fcc Pd (ferromagnetic in r²SCAN, unlike the real metal; the moments lower that metal by about 10 meV per Pd atom) and diamond Ge.", "Our list of phases has no other structure of this formula, so none was compared."], "values": {"formation_energy_eV_per_atom": -0.412, "energy_above_hull_meV_per_atom": 83, "cohesive_energy_eV_per_atom": 4.43, "band_gap_eV": 0.0, "states_at_fermi_level_per_eV_per_atom": 0.33, "unenhanced_sommerfeld_coefficient_mJ_per_K2_per_mol_of_atoms": 0.77, "density_g_per_cm3": 10.05, "volume_Å3_per_atom": 15.48, "magnetic_order": "none", "dimensions_of_bonding": 3, "is_polar": false, "nearest_neighbours_Å": {"Pd–Ge": 2.49}, "neighbours": {"Pd1": "6 Ge (2 at 2.53, 2 at 2.74 and 2 at 2.86 Å) and 6 Pd (2 at 2.80, 2 at 2.81 and 2 at 2.87 Å)", "Pd2": "5 Ge (4 at 2.52 to 2.60 and 1 at 2.99 Å) and 7 Pd at 2.81 to 3.13 Å", "Pd3": "5 Ge at 2.49 to 2.75 Å and 7 Pd at 2.80 to 3.17 Å", "Ge1": "8 Pd at 2.49 to 2.75 Å", "Ge2": "9 Pd at 2.51 to 2.99 Å"}, "shortest_distances_of_other_pairs_Å": {"Ge–Ge": 3.3}, "lowest_mixture_of_other_formulas": [{"formula": "Pd2Ge", "space_group": "P-62m", "share_of_atoms": 0.75, "formation_energy_eV_per_atom": -0.522, "structure_is_from": "the Materials Project"}, {"formula": "PdGe", "space_group": "Pnma", "share_of_atoms": 0.25, "formation_energy_eV_per_atom": -0.418, "structure_is_from": "the Materials Project"}], "energy_above_that_mixture_meV_per_atom": 83}, "structure": {"cell": {"a": 11.864, "b": 7.346, "c": 6.883, "beta": 124.3}, "sites": [["Pd", "4c", 0.25, 0.25, 0], ["Pd", "8f", 0.0738, 0.1764, 0.1406], ["Pd", "8f", 0.1429, 0.431, 0.5588], ["Ge", "4e", 0, 0.6624, 0.25], ["Ge", "8f", 0.1802, 0.0889, 0.5668]], "relaxed_in": "r²SCAN", "before_relaxation": {"source": "a guess, made by putting other elements into another crystal's structure, and relaxing or resizing it with learned potentials", "space_group": "C2/c", "cell": {"a": 11.818, "b": 7.442, "c": 6.826, "beta": 124.61}, "sites": [["Pd", "4c", 0.25, 0.25, 0], ["Pd", "8f", 0.0761, 0.1761, 0.1427], ["Pd", "8f", 0.1379, 0.4306, 0.5432], ["Ge", "4e", 0, 0.6725, 0.25], ["Ge", "8f", 0.1834, 0.0893, 0.5755]]}}, "notes_on_the_results": {"notes": ["The relaxed crystal is itself among the listed phases, one built by analogy with a form of Ni₅Ge₃.", "No lower state came from starting with parallel spins."]}, "run_times": {"relaxation_and_ground_state": ["The learned potential PET-MAD, first guess at the structure, which DFT may not use (16 atoms): 13 s on 4 vCPUs (AMD EPYC).", "r²SCAN single point, 2 runs (16 atoms): 22 s (45 k-points, spin-polarised) and 22 s (5×5×5 k-mesh, light settings) on 4 vCPUs (AMD EPYC).", "r²SCAN single point, 3 runs (16 atoms): from 9 s (5×5×5 k-mesh, spin-polarised, light settings) to 17 s (7×7×7 k-mesh) on 16 vCPUs (AMD EPYC), summing to 39 s.", "r²SCAN relaxation, 2 runs (16 atoms): 22 s (180 k-points, 6 steps) and 31 s (7×7×7 k-mesh, 5 steps) on 16 vCPUs (AMD EPYC).", "r²SCAN single point with band energies (16 atoms, 192 k-points, bands at 271 k-points): 38 s on 16 vCPUs (Intel Xeon).", "Together these used 38 vCPU-minutes."]}}